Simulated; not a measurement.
{"formula": "Sn3Ge", "space_group": "P-4m2", "property": "barrier to an atom's migration", "of": {"atom": "Sn", "mechanism": "vacancy", "path": "the easiest"}, "method": {"name": "r²SCAN in a supercell, on paths from nudged elastic bands in the learned potential PET-MAD", "program": "The DFT code, with UPET 0.3.1 and ASE 3.30 for the paths", "known_error": "For vacancies in eight pure metals in our tests, plain r²SCAN missed measured barriers by 0.12 eV on average."}, "notes": ["The barrier is the least energy, above the lowest form of one isolated vacancy, at which the hops that were found join into an endless path. The energy to make the vacancy, its binding to other defects, and zero-point motion are left out.", "The supercell has 64 atoms and repeats every 12.7 Å, with the crystal's lattice held. The vacancy is neutral, since the crystal is a metal.", "The potential's own values and the size corrections come from structures that the learned potential PET-MAD relaxed and DFT didn't. The potential was trained on r²SCAN.", "Each energy has its own size correction, for the strain between the defect and its periodic copies, which the potential finds in a cell of 256 atoms.", "An element's sites are numbered in the order in which the structure lists them.", "Fixed settings of the search for hops, unless a run says otherwise: BFGS relaxes the defect's forms to 0.015 eV/Å or for 150 steps, whichever comes first. A band starts with 5 to 9 images between its ends, and has springs of 1 eV/Å² and the improved tangent. FIRE moves it to 0.3 eV/Å or for 25 steps, and then, with its top image climbing and looser limits for the others, to 0.04 eV/Å or for 80 steps. A band that passes a resting place is split there. A top image that hasn't settled is then moved on its own, by BFGS. A hop is given up if its ends relax to other places, if over 0.12 eV/Å is left on its top image, or if an atom jumps over 2.2 Å between images. In a larger cell BFGS relaxes each form and saddle to 0.01 eV/Å or for 110 steps, with a saddle kept from moving along its band. Any band still running 120 minutes into the search is stopped, and so is any relaxation at 180 minutes.", "Fixed settings of DFT's correction of a hop: it takes up to 10 quasi-Newton steps, which start from the potential's force constants and move no atom over 0.2 Å. They end once the next is predicted to change the energy by under 0.02 eV, or 0.06 after the last that is allowed, and that change is added. A saddle whose first forces reach 0.15 eV/Å (rms) is also tested by a step off it, if any step is left.", "The values leave out spin–orbit coupling.", "The remaining notes are on the crystal's structure and ground state.", "r²SCAN puts grey tin, the reference for Sn, about 0.1 eV per atom too far below white tin, the metal (against the real difference in Mehl et al., arXiv:2010.07168). So a metal's formation energy can be about 0.1 eV too high for each Sn atom, as our fit to measured intermetallics also finds, with a wide scatter. That changes its energy above the hull only where elemental Sn is a competing phase."], "values": {"barrier_eV": 0.39, "path_crosses_the_crystal": "in the ab plane", "hops_calculated_in_DFT": [{"between": "Sn1 and Sn2", "length_Å": 2.81, "direction": "along ⟨201⟩", "saddle_above_the_lowest_form_eV": 0.39}], "energy_above_the_lowest_form_eV": {"Sn1": 0.0, "Sn2": 0.39}, "size_correction_in_the_barrier_eV": 0.06, "by_the_learned_potential_alone": {"barrier_eV": 0.45, "energies_along_the_limiting_hop_without_size_correction_eV": [0.0, 0.07, 0.21, 0.33, 0.39, 0.4, 0.38], "limiting_hop_bows_by_Å": 0.0}}, "structure": {"cell": {"a": 4.486, "c": 6.37}, "sites": [["Sn", "1a", 0, 0, 0], ["Sn", "2g", 0, 0.5, 0.266], ["Ge", "1c", 0.5, 0.5, 0.5]], "relaxed_in": "r²SCAN", "starting_structure": "an ordered model of a disordered alloy, made by putting other elements into a structure from the Materials Project or the Crystallography Open Database and relaxing it with the learned potential PET-OMat"}, "ground_state": {"method": "r²SCAN", "program": "dft", "energy_above_hull_meV_per_atom": 40, "magnetic_order": "none"}, "notes_on_the_results": {"notes": ["As the potential relaxes it, without DFT, the vacancy is lowest at Sn1. It is 0.45 eV higher at Sn2.", "The limiting hop runs uphill nearly all the way, so the barrier is the vacancy's own energy at its upper end, from which it has next to no barrier against falling back. For the lowest vacancy, the limiting saddle and the other form, DFT's energy is that of a structure which the potential relaxed and DFT didn't, since DFT's forces on it were already small. Only hops between Sn's own sites were tried, though in an alloy a path through another element's may be lower.", "Where the potential has the limiting hop's saddle, the moving Sn has 4 Sn at 2.96 to 3.22 Å and 2 Ge at 3.43 Å (of the other atoms the nearest is Ge, at 4.51 Å). On the site that it leaves, its nearest Sn are 2 at 2.81 Å. If its nearest Sn at the saddle had stayed where they are in the perfect crystal, they would be 3.21 to 3.76 Å away.", "On the potential's vacancy and saddle, r²SCAN found forces of 0.05 eV/Å (rms), so small that the energy to be gained by relaxing was only estimated.", "No barrier is given for all three directions, since the lowest path that was found between Sn's own sites needs a hop of 4.35 Å, while Ge's lie 2.69 Å from them, so that a cycle of jumps through those, which isn't tried, may be lower.", "In the supercell the potential has 0.40 eV for the saddle that limits its own easiest path, and on the same structures, with no atom moved, a second potential, PET-OMat, has 0.17 eV.", "The search follows a limited number of forms and hops, and can miss a lower path. Of 8 candidate hops, all were followed to a saddle, and 1 of those proved to be several hops in a row."]}, "run_times": {"this_property": ["The learned potential PET-MAD, relaxations and nudged elastic bands for a vacancy's hops (63 atoms, at least 8 paths, minima and saddles relaxed again with 255 atoms): 6.4 min on 16 vCPUs (Intel Xeon).", "The learned potential PET-MAD, finite-difference Hessian to precondition DFT's steps, 3 runs (63 atoms): 82 to 89 s each on 4 vCPUs (AMD EPYC), summing to 4.3 min.", "r²SCAN single point, 3 runs (63 atoms, 45 k-points): 57 s to 2.1 min each on 16 vCPUs (AMD EPYC), summing to 4.9 min.", "Together these used 3.3 vCPU-hours."]}}